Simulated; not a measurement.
{"formula": "La4Pt2Au5", "space_group": "P2/m", "property": "Mössbauer parameters", "of": {"nucleus": "197Au"}, "method": {"name": "r²SCAN", "program": "dft", "known_error": "Those of linear gold(I) were 11 to 38% too small, and those of square-planar gold(III) up to 1.9 mm/s off, most of all where the measured one is near zero."}, "notes": ["Spin–orbit coupling is left out, which can move the gradients at and beside Pt and Au. In our tests it moved some heavy elements' by next to nothing, and Bi's in Bi₂Se₃ by over half.", "The line was fitted to shifts from −1.47 to +2.45 mm/s, so one outside that range may be further off."], "values": {"sites": {"Au1": {"isomer_shift_mm_per_s": null, "quadrupole_splitting_mm_per_s": -3.73, "Vzz_1e21_V_per_m2": -33.0, "asymmetry": 0.65, "Vzz_axis": "at 13° to its shortest bond (to Au)"}, "Au2": {"isomer_shift_mm_per_s": null, "quadrupole_splitting_mm_per_s": 2.2, "Vzz_1e21_V_per_m2": 20.3, "asymmetry": 0.4, "Vzz_axis": "along b"}, "Au3": {"isomer_shift_mm_per_s": null, "quadrupole_splitting_mm_per_s": -3.83, "Vzz_1e21_V_per_m2": -33.3, "asymmetry": 0.73, "Vzz_axis": "towards a neighbouring Au"}}}, "structure": {"cell": {"a": 7.502, "b": 3.947, "c": 9.174, "beta": 91.36}, "sites": [["La", "2m", 0.2572, 0, 0.6029], ["La", "2m", 0.2841, 0, 0.1456], ["Pt", "2n", 0.4386, 0.5, 0.358], ["Au", "1b", 0, 0.5, 0], ["Au", "2n", 0.0636, 0.5, 0.3508], ["Au", "2n", 0.3459, 0.5, 0.8823]], "relaxed_in": "r²SCAN", "starting_structure": "a calculated one from the Alexandria database"}, "ground_state": {"method": "r²SCAN", "program": "dft", "energy_above_hull_meV_per_atom": 28, "magnetic_order": "none"}, "notes_on_the_results": {"notes": ["The parameters are for atoms at rest. Velocities are for the γ ray of 77.3 keV. The splitting has the sign of eQVzz, for the ground level's tabulated quadrupole moment Q of +547 mb (Stone, IAEA, INDC(NDS)-0833, 2021). A site's number counts its element's sites in the structure's order.", "At Au1 the isomer shift comes out as +5.38 mm/s.", "At Au2 the isomer shift comes out as +6.26 mm/s.", "At Au3 the isomer shift comes out as +5.51 mm/s.", "By Löwdin's projections in the DFT code, Au1's d orbitals hold 9.67 electrons, and dxy + dx²−y² − (dxz + dyz)/2 − dz² is 0.00, with z along the axis of Vzz; Au2's d orbitals hold 9.64 electrons, and dxy + dx²−y² − (dxz + dyz)/2 − dz² is 0.00, with z along the axis of Vzz; Au3's d orbitals hold 9.65 electrons, and dxy + dx²−y² − (dxz + dyz)/2 − dz² is +0.03, with z along the axis of Vzz. These counts move charge from anions to cations, so they compare only between sites with like neighbours, and to about 0.03 electron. A positive imbalance makes Vzz more positive, but uneven p orbitals, which aren't counted, often outweigh it.", "The isomer shift is against a source in Pt, from the density at the nucleus by a straight line that is fitted to the measured shifts of 12 sites. It misses those by nearly a fifth of their range, so the shift isn't given as a value."]}, "run_times": {"this_property": ["r²SCAN single point with electric field gradients (11 atoms, 660 k-points): 2.5 min on 4 vCPUs (Intel Xeon).", "r²SCAN single point with electric field gradients on a coarser k-mesh as a check (11 atoms, 320 k-points): 2.1 min on 4 vCPUs (Intel Xeon).", "r²SCAN single point (11 atoms, 320 k-points): 27 s on 16 vCPUs (AMD EPYC).", "Together these used 26 vCPU-minutes."]}}